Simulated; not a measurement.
{"formula": "MgNiGa4O8", "space_group": "R3m", "property": "magnetic ground state among collinear orders", "method": {"name": "r²SCAN+U (U = 2.4 eV on Ni)", "program": "dft", "known_error": "On oxides and halides with a U in our tests, it told rightly whether a magnet has a net moment or is an antiferromagnet in 158 of 184, missed measured ordered moments by 0.3 μB on average, and gave an order to 10 of 11 that really have none. Its competing phases and elements may have used one too. Put on one zero, their energies agreed within 0.13 meV per atom in nine of ten, but about one magnetic run in fifty ended in another state."}, "notes": ["The moments are spins alone, and a site's is that within a sphere whose radius is about 0.4 of its atom's shortest bond.", "A label such as O3 counts that element's sites, in the structure's order.", "In our tests on oxides of divalent Mn or Ni, the gap in r²SCAN with a U was mostly too narrow, by up to 1.8 eV."], "caution": "Some of these results are doubtful; see the notes after them.", "values": {"magnetic_order": "antiferromagnetic", "kind_of_order_is_decided_in_this_method": true, "net_moment_μB_per_formula_unit": 0.0, "site_moments_μB": {"Ni": [1.68, -1.68], "O3": [0.03, -0.03], "O4": [0.05, -0.05]}, "list_of_orders": [{"order": "the ground state's order (spins opposed in half of the Ni–Ni pairs at 5.87 Å)", "energy_meV_per_magnetic_atom": -6.0}, {"order": "spins opposed in 2/3 of the Ni–Ni pairs at 5.87 Å", "energy_meV_per_magnetic_atom": -5.5}, {"order": "parallel spins", "energy_meV_per_magnetic_atom": 0}, {"order": "no moments", "energy_meV_per_magnetic_atom": 2431}]}, "structure": {"cell": {"a": 5.879, "c": 14.365}, "sites": [["Mg", "3a", 0, 0, 0], ["Ni", "3a", 0, 0, 0.3761], ["Ga", "3a", 0, 0, 0.7567], ["Ga", "9b", 0.1628, 0.8372, 0.2121], ["O", "3a", 0, 0, 0.136], ["O", "3a", 0, 0, 0.6229], ["O", "9b", 0.1585, 0.8415, 0.4672], ["O", "9b", 0.1788, 0.8212, 0.9533]], "relaxed_in": "r²SCAN+U (U = 2.4 eV on Ni)", "starting_structure": "a calculated one from the Alexandria database"}, "ground_state": {"method": "r²SCAN+U", "program": "dft", "energy_above_hull_meV_per_atom": 30}, "notes_on_the_results": {"notes": ["By their coarse meshes of k-points, the list's energies can be several meV off.", "Spins are opposed in half of the Ni–Ni pairs at 5.87 Å and in all at 8.31 Å. The spins form alternating (001) layers, 4.8 Å apart.", "This is the lowest state found from five collinear starts. The list's distances and energies, per Ni, are from rougher runs with fewer k-points, on the structure relaxed from parallel spins. With the full k-points, and relaxed only where that promised a gain, this state lies 6.0 meV per Ni below parallel spins. Relaxing this order promised next to no gain, so its structure is the one to which the parallel start relaxed. In the list, the state at +2431 is a metal."]}}